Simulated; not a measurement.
{"formula": "HfRu6Al5", "space_group": "Immm", "property": "Mössbauer parameters", "of": {"nucleus": "99Ru"}, "method": {"name": "r²SCAN", "program": "dft", "known_error": "In our tests its isomer shifts missed 11 measured ones by 0.06 mm/s on average, of a range of 1.9."}, "notes": ["The parameters are for atoms at rest. Velocities are for the γ ray of 89.4 keV. The coupling is eQVzz, for the excited level's tabulated quadrupole moment Q of +231 mb (Stone, IAEA, INDC(NDS)-0833, 2021). A site's number counts its element's sites in the structure's order.", "The isomer shift is against Ru metal, from the density at the nucleus by a straight line that is fitted to the measured shifts of 11 sites. Four of those are complex ions, which we calculated in salts of our own choice. We haven't compared this nucleus's calculated couplings with measured ones.", "Spin–orbit coupling is left out, which can move the gradients at and beside Hf. In our tests it moved some heavy elements' by next to nothing, and Bi's in Bi₂Se₃ by over half."], "caution": "Some of these results are doubtful; see the notes after them.", "structure": {"cell": {"a": 4.291, "b": 6.062, "c": 12.826}, "sites": [["Hf", "2a", 0, 0, 0], ["Ru", "4h", 0, 0.237, 0.5], ["Ru", "8l", 0, 0.2566, 0.1708], ["Al", "2d", 0.5, 0, 0.5], ["Al", "4i", 0, 0, 0.3312], ["Al", "4j", 0.5, 0, 0.1644]], "relaxed_in": "r²SCAN", "starting_structure": "a calculated one from the Alexandria database"}, "values": {"sites": {"Ru1": {"isomer_shift_mm_per_s": -0.33, "quadrupole_coupling_mm_per_s": 0.06}, "Ru2": {"isomer_shift_mm_per_s": -0.38, "quadrupole_coupling_mm_per_s": 0.05, "Vzz_1e21_V_per_m2": 0.58, "asymmetry": 0.08, "Vzz_axis": "along its bonds to Al and Hf"}}, "mean_isomer_shift_mm_per_s": -0.36}, "ground_state": {"method": "r²SCAN", "program": "dft", "energy_above_hull_meV_per_atom": 0, "magnetic_order": "none"}, "notes_on_the_results": {"notes": ["At Ru1, a coarser mesh of k-points changes the quadrupole coupling by 0.02 mm/s.", "So its gradient, in 10²¹ V/m², isn't given as a value: Vzz = +0.79 along a and η = 0.71.", "At Ru2, a coarser mesh of k-points changes the quadrupole coupling by 0.01 mm/s.", "By Löwdin's projections, Ru1's d orbitals hold 7.57 electrons, and dxy + dx²−y² − (dxz + dyz)/2 − dz² is −0.02, with z along the axis of Vzz; Ru2's d orbitals hold 7.56 electrons, and dxy + dx²−y² − (dxz + dyz)/2 − dz² is −0.04, with z along the axis of Vzz. These counts move charge from anions to cations, so they compare only between sites with like neighbours, and to about 0.03 electron. A positive imbalance makes Vzz more positive, but uneven p orbitals, which aren't counted, often outweigh it."]}, "run_times": {"this_property": ["r²SCAN single point with electric field gradients (12 atoms, 1,125 k-points): 14 s on 16 vCPUs (AMD EPYC).", "r²SCAN single point with electric field gradients (12 atoms, 540 k-points): 22 s on 4 vCPUs (AMD EPYC).", "r²SCAN single point (12 atoms, 540 k-points): 33 s on 4 vCPUs (AMD EPYC).", "Together these used 7.4 vCPU-minutes."]}}